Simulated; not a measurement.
{"formula": "MnCo2Zn", "space_group": "P4/mmm", "property": "plasma frequency and Fermi velocity", "method": {"name": "r²SCAN", "program": "The DFT code and BoltzTraP2 26.3.1", "known_error": "In our tests on 28 metals, its plasma frequencies missed the measured ones by 13% in the median and were mostly too high, most of all in the magnets Fe and FeSn, at 1.7 and 2.6 times the measured."}, "notes": ["BoltzTraP2 interpolated the bands from 540 irreducible k-points. The sums over the Fermi surface are at 300 K, without spin–orbit coupling. The plasma frequency is Drude's, unscreened. All electrons are taken to have one mean free path λ, which isn't calculated. Correlations that make electrons heavier are left out.", "These are the figures of the magnetic order that is given, and can change much with that order.", "The remaining notes are on the crystal's structure and ground state.", "r²SCAN puts the magnetic metals Cr, Fe and Co too low in energy beside many of their compounds, so one that has been made can seem unstable, most of all where that element is among its competing phases.", "r²SCAN can give a metal moments that are too large, or that the real one lacks, and can choose the wrong order."], "caution": "The crystal's structure or ground state is in some doubt; see the notes after the results.", "values": {"plasma_frequency_eV": 3.3, "rms_fermi_velocity_1e5_m_per_s": 2.02, "resistivity_times_mean_free_path_1e-16_ohm_m2": 11.2, "lowest_plasma_frequency_eV": 1.85, "highest_plasma_frequency_eV": 3.83, "resistivity_times_mean_free_path_along_best_axis_1e-16_ohm_m2": 8.13, "resistivity_times_mean_free_path_along_worst_axis_1e-16_ohm_m2": 46.4}, "structure": {"cell": {"a": 2.87, "c": 5.624}, "sites": [["Mn", "1a", 0, 0, 0], ["Co", "2h", 0.5, 0.5, 0.2436], ["Zn", "1b", 0, 0, 0.5]], "relaxed_in": "r²SCAN", "starting_structure": "a calculated one from the Alexandria database"}, "ground_state": {"method": "r²SCAN", "program": "dft", "energy_above_hull_meV_per_atom": 138, "magnetic_order": "antiferromagnetic"}, "notes_on_the_results": {"notes": ["The plasma frequency is 3.83 eV in the ab plane and 1.85 along c, with a root mean square of 3.30. On their own k-mesh, these sums have 1.18 states per eV and atom at the Fermi level.", "The resistivity times λ is 8.13 × 10⁻¹⁶ Ω m² in the ab plane and 46.4 along c, with a harmonic mean of 11.2.", "The remaining notes are on the crystal's structure and ground state.", "The crystal's relaxation moved far from the starting structure."]}, "run_times": {"this_property": ["r²SCAN single point with band energies, 5 runs (8 atoms, 2,304 k-points, spin-polarised): from 9 s (bands at 90 k-points) to 25 s (bands at 320 k-points) on 16 vCPUs (AMD EPYC), summing to 95 s.", "BoltzTraP2, band interpolation and Boltzmann transport, 3 runs (8 atoms, 16 bands): from 7 s (90 irreducible k-points) to 7 s (540 irreducible k-points) on 4 vCPUs (Intel Xeon), summing to 21 s.", "Together these used 27 vCPU-minutes."]}}